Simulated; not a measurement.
{"title": "On MnCl₂(10-14), one Mn atom takes 1 en", "sort": "ligand addition", "process": "A model of a step in thermal atomic layer etching. Materials and reagents are varied systematically, so this pair needn't be a known or workable etch.", "surface": "MnCl₂(10-14). The reacting atom is one of the top Mn atoms, chosen for its low coordination. It starts with 5 Cl as neighbours, of which no Cl is terminal.", "notation": "Each energy is that of its equation's right side less the left, so it's negative where energy is released. What isn't in square brackets is a gas. en is ethylenediamine.", "series": [{"series": "On chlorides, heavier halides and chlorinated surfaces, a metal atom takes 1 en", "what_changes": "the surface", "here": "MnCl₂(10-14)"}, {"series": "On the (10-14) face of a dichloride of the CdCl₂ type, a metal atom takes 1 en", "what_changes": "the compound", "here": "MnCl₂"}, {"series": "On MnCl₂(10-14), one Mn atom takes 1 of a neutral base", "what_changes": "the ligand", "here": "en"}], "method": {"slab": "The slab was cut from the crystal, at r²SCAN+rVV10's lattice, as a stoichiometric and nonpolar one whose ending the learned potential PET-MAD chose. Both its sides were relaxed in r²SCAN+rVV10 before its lowest atoms were held. Its ions start in high spin, all parallel. The searches for lower electronic states keep that order, and no Hubbard U is used. For this record DFT relaxed all but the 18 held atoms of the slab's 72 (Mn₂₄Cl₄₈), in a periodic cell of 13.15 by 13.15 Å at 66° (1.58 nm²) that is 27.5 Å high.", "dft": "Plane-wave PAW DFT in our DFT code, with a cutoff of 570 eV (around which the plane waves fade out), the Γ point alone, Gaussian smearing of 0.02 eV and a dipole correction. Each gas is one molecule in a box, at the same cutoff. Structures were converged on r²SCAN+rVV10's own forces, to 0.03 eV/Å unless a doubt says otherwise, by our optimiser, in which a learned potential only chooses the next point. Each energy is then a single point with a search for lower electronic states, magnetic ones included. The values in HSE06-D3(BJ), rev-vdW-DF2, RPBE and ωB97M-V are such single points on r²SCAN+rVV10's structures, and not those methods' own minima or saddles. RPBE has no dispersion term, so can put a state that dispersion binds, as it does a large adsorbed molecule, far too high.", "search": "Each changed surface was searched with the potential PET-MAD-S 1.6, learned from r²SCAN without spin, with D3(BJ) added, in 144 to 480 relaxations from random starts, short hot dynamics, ligands placed anew and hops of anions. That potential was shown Mg in place of Mn. The lowest forms were then annealed and ranked again by a second learned potential, for further starts. Only forms in which every ligand is whole and bonded to the reacting atom, and no other metal atom has moved by over 1.6 Å, were counted. Those counts include a deeper search, from new starts and with more moves of anions, for the surface without its Mn atom and 2 Cl. The vacancy was also searched without the limit on moves, which gained 0.1 eV at most. Molecules' shapes and spins were searched with the learned potential OrbMol-v2. DFT relaxed the lowest one or few of each, and its own lowest is given. A lower form may exist.", "crystal": "The bulk crystal is MnCl₂ in the space group R-3m, relaxed in r²SCAN+rVV10, with a 7×7×7 mesh of k-points. It starts as a ferromagnet, and its largest moment in μB ends at 4.6 in HSE06-D3(BJ), 4.6 in RPBE, 4.5 in rev-vdW-DF2, 4.6 in r²SCAN+rVV10 and 4.6 in ωB97M-V."}, "known_errors": ["This sort of step hasn't been checked against measurements on surfaces.", "A search with twice the effort and another seed led DFT to a form of one of the changed surfaces over 0.1 eV lower in 11 of 46 repeated cases (by up to 1.33 eV). Those repeats were made without any deeper search. On halides, slabs with 1.5 to 2.1 times the atoms changed 12 cases' energies by 0.076 eV on average (2.1% of their mean size), and by at most 0.22. VASP, on the same structures and where it found the same total moments, changed 26 cases' energies by 0.035 eV on average (1.3% of their mean size), and by at most 0.18. A finer k-mesh changed 24 cases' energies by 0.007 eV on average (0.2% of their mean size), and by at most 0.08.", "With two or more ligands on the atom, one search alone can miss a far lower form. ", "Molecules and crystals passed our check of the changes between like cases, against measured or tabulated enthalpies, which include the vibrations that these energies lack. r²SCAN+rVV10's mean errors, with their shares of the enthalpies' mean size, were 0.17 eV (5%) for 19 sublimations of halides, 0.10 eV (9%) for 13 gaseous dimers and adducts, 0.31 eV (33%) for 9 gas reactions that each exchange two to four F for Cl (half of it from InF₃ alone) and 0.33 eV (35%) for 4 reactions that form gaseous acetylacetonates. In the first two groups its values mostly lie above the enthalpies. On r²SCAN+rVV10's structures the four shares were 4, 8, 50 and 52% in HSE06-D3(BJ); 11, 10, 39 and 46% in rev-vdW-DF2; 43, 42, 41 and 53% in RPBE; 4, 5, 35 and 24% in ωB97M-V.", "Energies are electronic ones, extrapolated to no smearing, with no zero-point, thermal or entropy terms and no spin–orbit coupling. They hold for this slab and coverage, and the slab's size wasn't varied for this case.", "These are differences between minima. No barrier was calculated, nor any decomposition of the ligands, and each gas is the one written molecule, though some would condense or form larger ones."], "values": [{"quantity": "energy to take up the last ligand", "definition": "[the starting surface] + en → [the surface with 1 en on its Mn atom]", "eV": {"r²SCAN+rVV10": -1.8, "HSE06-D3(BJ)": -1.73, "rev-vdW-DF2": -1.61, "RPBE": -0.78, "ωB97M-V": -1.86}, "agreement": "The 4 methods with dispersion agree on the sign, and span 0.25 eV, or 14% of r²SCAN+rVV10's value. RPBE, without dispersion, has the same sign as r²SCAN+rVV10."}, {"quantity": "energy for the atom to leave with its ligands", "definition": "[the surface with 1 en on its Mn atom] → [the surface without its Mn atom and 2 Cl] + MnCl₂(en)", "eV": {"r²SCAN+rVV10": 2.66, "HSE06-D3(BJ)": 2.85, "rev-vdW-DF2": 2.17, "RPBE": 0.53, "ωB97M-V": 2.96}, "agreement": "The 4 methods with dispersion agree on the sign, and span 0.79 eV, or 30% of r²SCAN+rVV10's value. RPBE, without dispersion, has the same sign as r²SCAN+rVV10."}, {"quantity": "energy for the atom to leave as its plain halide", "definition": "[the starting surface] → [the surface without its Mn atom and 2 Cl] + MnCl₂", "eV": {"r²SCAN+rVV10": 2.81, "HSE06-D3(BJ)": 3.01, "rev-vdW-DF2": 2.31, "RPBE": 1.07, "ωB97M-V": 3.09}, "agreement": "The 4 methods with dispersion agree on the sign, and span 0.78 eV, or 28% of r²SCAN+rVV10's value. RPBE, without dispersion, has the same sign as r²SCAN+rVV10."}, {"quantity": "energy of the whole removal from this site", "definition": "[the starting surface] + en → [the surface without its Mn atom and 2 Cl] + MnCl₂(en)", "eV": {"r²SCAN+rVV10": 0.87, "HSE06-D3(BJ)": 1.12, "rev-vdW-DF2": 0.56, "RPBE": -0.25, "ωB97M-V": 1.1}, "agreement": "The 4 methods with dispersion agree on the sign, and span 0.56 eV, or 64% of r²SCAN+rVV10's value. RPBE, without dispersion, has the opposite sign to r²SCAN+rVV10."}, {"quantity": "energy of the whole removal from the bulk crystal", "definition": "[one Mn atom's share of the bulk crystal] + en → MnCl₂(en)", "eV": {"r²SCAN+rVV10": 0.35, "HSE06-D3(BJ)": 0.52, "rev-vdW-DF2": 0.14, "RPBE": -0.45, "ωB97M-V": 0.48}, "agreement": "The 4 methods with dispersion agree on the sign, and span 0.38 eV, or 109% of r²SCAN+rVV10's value. RPBE, without dispersion, has the opposite sign to r²SCAN+rVV10."}], "states": {"about": "All of these are r²SCAN+rVV10's, unless a key names another method. An atom's number is its place in the cell, and a bonded neighbour is any atom within about 1.3 times the sum of the covalent radii. Atoms' moments are Hirshfeld's. A slab's gap and edges are those of the whole thin slab at its k-points, surface states and underside included, so they aren't the material's own. Where a molecule has no bound empty level, its LUMO is a state of its box. The dipole is the whole cell's, and is positive where its positive end is on top. Numbers differ from state to state. Positions are those of the reacting atom, its ligands and their bonded neighbours, or of the atoms around a vacancy, with the vacuum along +z.", "each": [{"state": "the starting surface", "formula": "Mn₂₄Cl₄₈", "bonded_neighbours_Å": {"Mn10": "Cl62 2.41, Cl61 2.41, Cl28 2.46, Cl59 2.59, Cl60 2.59"}, "bonds_that_tie_it_to_the_surface_Å": {"Mn10": [2.41, 2.41, 2.46, 2.59, 2.59]}, "bader_charges_e": {"Mn10": 1.41}, "moments_muB": {"cell": 120.0, "Mn10": 4.63, "sizes on the other Mn": "4.61 to 4.63"}, "gap_eV": {"r²SCAN+rVV10": 2.5, "HSE06-D3(BJ)": 4.2}, "band_edges_from_the_vacuum_eV": {"r²SCAN+rVV10": {"highest_filled": -6.2, "lowest_empty": -3.71}, "HSE06-D3(BJ)": {"highest_filled": -7.09, "lowest_empty": -2.89}}, "dipole_e_Å": 0.0, "positions_Å": "Mn10 12.88 0.41 13.81; Cl28 13.06 0.14 11.37; Cl59 15.41 -0.12 13.95; Cl60 12.34 -2.12 13.95; Cl61 13.61 2.65 14.31; Cl62 10.54 0.65 14.31"}, {"state": "the surface with 1 en on its Mn atom", "formula": "Mn₂₄C₂H₈N₂Cl₄₈", "other_starts_relaxed_by_dft_lie_higher_by_eV": [0.11, 0.29], "bonded_neighbours_Å": {"Mn10": "N76 2.24, Cl62 2.42, Cl61 2.48, Cl28 2.54, Cl60 2.65, Cl59 2.71"}, "bonds_that_tie_it_to_the_surface_Å": {"Mn10": [2.42, 2.48, 2.54, 2.65, 2.71]}, "ligands'_bonds_to_metal_atoms_Å": ["en: N73–Mn15 2.25, N76–Mn10 2.24"], "rise_from_its_starting_place_Å": 0.19, "bader_charges_e": {"Mn10": 1.43, "N73": -1.09, "N76": -1.09, "sum over the ligands": 0.15}, "moments_muB": {"cell": 120.0, "Mn10": 4.6, "sizes on the other Mn": "4.60 to 4.63"}, "gap_eV": {"r²SCAN+rVV10": 2.5, "HSE06-D3(BJ)": 4.21}, "band_edges_from_the_vacuum_eV": {"r²SCAN+rVV10": {"highest_filled": -4.94, "lowest_empty": -2.44}, "HSE06-D3(BJ)": {"highest_filled": -5.84, "lowest_empty": -1.63}}, "dipole_e_Å": 1.1, "positions_Å": "Mn10 12.86 0.36 14.00; Mn15 9.89 -1.61 14.00; Cl28 13.09 0.15 11.48; Cl59 15.53 -0.09 13.98; Cl60 12.41 -2.24 13.89; Cl61 13.66 2.69 14.36; Cl62 10.47 0.75 14.06; N73 10.12 -1.87 16.22; C74 11.35 -1.74 17.04; C75 11.89 -0.31 17.10; N76 13.04 -0.06 16.19; H77 9.78 -2.82 16.32; H78 9.39 -1.28 16.60; H79 11.15 -2.07 18.06; H80 12.10 -2.41 16.62; H81 12.20 -0.10 18.13; H82 11.11 0.41 16.84; H83 13.49 0.81 16.48; H84 13.73 -0.79 16.30"}, {"state": "en", "formula": "C₂H₈N₂", "other_starts_relaxed_by_dft_lie_higher_by_eV": [0.15], "bader_charges_e": {"N4": -1.04}}, {"state": "the surface without its Mn atom and 2 Cl", "formula": "Mn₂₃Cl₄₆", "bonded_neighbours_Å": {"Cl27": "Mn22 2.41, Mn23 2.41", "Cl58": "Mn21 2.30, Mn22 2.53", "Cl59": "Mn14 2.30, Mn23 2.53", "Mn22": "Cl27 2.41, Cl58 2.53, Cl52 2.53, Cl57 2.61, Cl48 2.61, Cl46 2.66", "Mn23": "Cl27 2.41, Cl59 2.53, Cl52 2.53, Cl44 2.61, Cl55 2.61, Cl50 2.66", "Mn21": "Cl58 2.30, Cl63 2.35, Cl57 2.43, Cl56 2.44", "Mn14": "Cl59 2.30, Cl60 2.35, Cl44 2.43, Cl45 2.44"}, "moments_muB": {"cell": 115.0, "sizes on the other Mn": "4.60 to 4.63"}, "gap_eV": {"r²SCAN+rVV10": 2.47, "HSE06-D3(BJ)": 4.17}, "dipole_e_Å": 0.17, "positions_Å": "Mn14 9.83 -2.12 13.86; Mn21 16.43 2.19 13.86; Mn22 15.44 -0.28 11.58; Mn23 12.49 -2.21 11.58; Cl27 13.07 0.13 11.41; Cl58 15.49 0.10 14.08; Cl59 12.12 -2.10 14.08"}, {"state": "MnCl₂(en)", "formula": "MnC₂H₈N₂Cl₂", "bonded_neighbours_Å": {"Mn1": "N4 2.24, N7 2.24, Cl3 2.25, Cl2 2.25"}, "bader_charges_e": {"Mn1": 1.35, "Cl2": -0.75, "Cl3": -0.75, "N4": -1.1, "N7": -1.1}, "moments_muB": {"molecule": 5.0, "Mn1": 4.57, "Cl2": 0.13, "Cl3": 0.13}, "homo_lumo_gap_eV": {"r²SCAN+rVV10": 3.48, "HSE06-D3(BJ)": 4.88}, "positions_Å": "Mn1 8.15 8.21 7.45; Cl2 9.33 6.45 6.68; Cl3 6.29 9.47 7.52; N4 8.75 8.20 9.60; C5 9.52 9.44 9.85; C6 10.49 9.67 8.70; N7 9.73 9.80 7.44; H8 7.95 8.15 10.23; H9 9.33 7.38 9.77; H10 10.08 9.41 10.79; H11 8.81 10.26 9.90; H12 11.15 8.81 8.59; H13 11.11 10.54 8.91; H14 9.28 10.71 7.38; H15 10.35 9.72 6.64"}, {"state": "MnCl₂", "formula": "MnCl₂", "bonded_neighbours_Å": {"Mn1": "Cl2 2.16, Cl3 2.16"}, "bader_charges_e": {"Mn1": 1.31, "Cl3": -0.66}, "moments_muB": {"molecule": 5.0, "Mn1": 4.75, "Cl2": 0.13, "Cl3": 0.13}}]}, "run_times": ["r²SCAN+rVV10 relaxation in our DFT code, with the learned potential PET-MAD choosing the steps, 6 runs (69 to 84 atoms): 179 to 699 s each on 16 vCPUs (AMD EPYC, Intel Xeon).", "r²SCAN+rVV10 single point in our DFT code, with a search for lower electronic states, 6 runs (69 to 84 atoms): 123 to 326 s each on 16 vCPUs (AMD EPYC, AMD EPYC 9755, Intel Xeon 6975P-C).", "search for low forms with the learned potential PET-MAD and D3(BJ), 5 runs (69 to 84 atoms): 584 to 1,474 s each on 16 vCPUs (AMD EPYC, Intel Xeon).", "search for low forms with the learned potential PET-MAD and D3(BJ) (72 atoms): 858 s on 32 vCPUs (AMD EPYC).", "rev-vdW-DF2 single point in our DFT code, with a search for lower electronic states, 4 runs (69 to 84 atoms): 45 to 93 s each on 16 vCPUs (AMD EPYC).", "RPBE single point in our DFT code, with a search for lower electronic states, 4 runs (69 to 84 atoms): 33 to 59 s each on 16 vCPUs (AMD EPYC).", "HSE06-D3(BJ) single point in our DFT code, with a search for lower electronic states, 3 runs (69 to 72 atoms): 20 to 24 s each on one H200.", "ωB97M-V single point in our DFT code, with a search for lower electronic states, 2 runs (69 to 72 atoms): 53 to 66 s each on one H200.", "anneals by molecular dynamics, and relaxations with a learned potential, and not DFT, 3 runs (69 to 84 atoms): 101 to 123 s each on one shared H100.", "HSE06-D3(BJ) single point in our DFT code, with a search for lower electronic states (84 atoms): 745 s on 16 vCPUs (Intel Xeon).", "a run of our DFT code that needed more memory (84 atoms): 2,475 s on 16 vCPUs (Intel Xeon).", "ωB97M-V single point in our DFT code, with a search for lower electronic states, 2 runs (69 to 84 atoms): 71 to 72 s each on one H100.", "search for a molecule's low forms with the learned potential OrbMol-v2, 3 runs (3 to 15 atoms): 31 to 59 s each on 8 vCPUs (AMD EPYC).", "r²SCAN+rVV10 relaxation of a molecule in our DFT code, with the learned potential OrbMol-v2 choosing the steps, 4 runs (3 to 15 atoms): 18 to 253 s each on 16 vCPUs (AMD EPYC, Intel Xeon).", "r²SCAN+rVV10 single point of a molecule in our DFT code, with a search for lower electronic states, 3 runs (3 to 12 atoms): 40 to 61 s each on 8 vCPUs (AMD EPYC).", "rev-vdW-DF2 single point of a molecule in our DFT code, with a search for lower electronic states, 2 runs (3 to 12 atoms): 26 to 35 s each on 8 vCPUs (AMD EPYC).", "RPBE single point of a molecule in our DFT code, with a search for lower electronic states, 2 runs (3 to 12 atoms): 15 to 20 s each on 8 vCPUs (AMD EPYC).", "HSE06-D3(BJ) single point of a molecule in our DFT code, with a search for lower electronic states (12 atoms): 32 s on 8 vCPUs (AMD EPYC).", "ωB97M-V single point of a molecule in our DFT code, with a search for lower electronic states (12 atoms): 86 s on 8 vCPUs (AMD EPYC).", "r²SCAN+rVV10 single point of a molecule in our DFT code, with a search for lower electronic states (15 atoms): 101 s on 16 vCPUs (AMD EPYC).", "rev-vdW-DF2 single point of a molecule in our DFT code, with a search for lower electronic states (15 atoms): 64 s on 16 vCPUs (AMD EPYC 9755).", "RPBE single point of a molecule in our DFT code, with a search for lower electronic states (15 atoms): 39 s on 16 vCPUs (Intel Xeon 6975P-C).", "HSE06-D3(BJ) single point of a molecule in our DFT code, with a search for lower electronic states (15 atoms): 114 s on 16 vCPUs (AMD EPYC 9755).", "ωB97M-V single point of a molecule in our DFT code, with a search for lower electronic states (15 atoms): 363 s on 16 vCPUs (AMD EPYC 9755).", "HSE06-D3(BJ) single point of a molecule in our DFT code, with a search for lower electronic states (3 atoms): 15 s on one H200.", "ωB97M-V single point of a molecule in our DFT code, with a search for lower electronic states (3 atoms): 23 s on one H200.", "r²SCAN+rVV10 single point of the bulk crystal in our DFT code, with a search for lower electronic states (3 atoms): 7 s on 16 vCPUs (AMD EPYC).", "rev-vdW-DF2 single point of the bulk crystal in our DFT code, with a search for lower electronic states (3 atoms): 6 s on 16 vCPUs (AMD EPYC).", "RPBE single point of the bulk crystal in our DFT code, with a search for lower electronic states (3 atoms): 6 s on 16 vCPUs (AMD EPYC).", "HSE06-D3(BJ) single point of the bulk crystal in our DFT code, with a search for lower electronic states (3 atoms): 14 s on one H100.", "ωB97M-V single point of the bulk crystal in our DFT code, with a search for lower electronic states (3 atoms): 23 s on one H200."]}